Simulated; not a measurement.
{"formula": "Sb2Te2S", "space_group": "R-3m", "property": "point defect", "of": {"defect": "Ni on Sb's site"}, "method": {"name": "r²SCAN+rVV10 supercell at one k-point, searched from several starting structures in PBEsol, corrected for its size, and set against HSE06's band edges", "program": "VASP 6.6.1, with our DFT code for the band edges and the permittivity, and pydefect 0.10.1 for the correction", "known_error": "Twenty-nine levels of Ti to Cu, nearly all in tetrahedral semiconductors, were 0.2 eV from measured ones on average, but both in gaps of over 3.5 eV were 0.8 too high; formation energies were 0.5 eV off for Schottky and Frenkel pairs, nearly all in halides, and a like calculation of neutral oxygen vacancies was 0.8 eV off."}, "notes": ["Where Ni has a partly filled d or f shell, its levels are less sure, since r²SCAN misplaces such a shell.", "Only the nearest neighbours are listed, so longer bonds may be left out.", "The remaining notes are on the crystal's structure and ground state.", "Without spin–orbit coupling, a narrow gap in r²SCAN+rVV10 of a compound of Sb, Te, Hg or Tl can be too wide as well as too narrow.", "With spin–orbit coupling a gap in r²SCAN+rVV10 is usually too narrow, so it needn't be nearer the real one than the gap without."], "caution": "Some of these results are doubtful; see the notes after them.", "values": {"host_band_gap_eV": 0.46, "stable_charges": [0, -1], "further_charges_may_be_stable": true, "transition_levels": [{"charges": "0/-1", "above_valence_band_eV": null, "below_conduction_band_eV": null}], "formation_energy_with_fermi_level_at_valence_band_top_eV": {"0": null, "-1": 0.9, "-2": 1.52, "-3": 1.84}, "formation_energy_with_fermi_level_in_mid_gap_eV": 0.67, "growth_for_these_energies": {"favours_the_defect": "most", "chemical_potentials_from_elements_at_0_K_eV": {"Ni": -0.76, "Sb": -0.32}, "in_equilibrium_with": ["elemental Te", "solid Sb₂Te₃ from the Materials Project", "solid Ni₃S₄ from the Materials Project"]}, "unpaired_electrons": {"-1": 2}}, "structure": {"cell": {"a": 4.156, "c": 30.055}, "sites": [["Sb", "6c", 0, 0, 0.3887], ["Te", "6c", 0, 0, 0.2199], ["S", "3a", 0, 0, 0]], "relaxed_in": "r²SCAN+rVV10", "starting_structure": "a calculated one from the Alexandria database"}, "ground_state": {"method": "r²SCAN+rVV10", "program": "our DFT code", "energy_above_hull_meV_per_atom": 2, "magnetic_order": "none"}, "notes_on_the_results": {"notes": ["Charges from +1 to −3 were calculated, in a supercell of 50 atoms whose images lie 11.0 Å apart. There, at one mean-value k-point, away from Γ, VASP relaxed 26 defect structures with PBEsol, and then, with r²SCAN+rVV10, the best at each charge that the defect held. A relaxation stops, often at its first step in the second functional, once it is predicted to gain under 4 meV more in the first or 8 meV in the second, and that gain is counted. One that runs out of steps may have up to 50 meV left. The size correction (after Kumagai and Oba) uses a static permittivity of 17 to 156 by axis, from our DFT code's perturbation theory with r²SCAN. That functional gives this crystal a direct gap of only 0.30 eV, so the permittivity is a rough one, from a coarse k-mesh that avoids the points of high symmetry.", "Aligned by the mean electrostatic potential, HSE06's valence-band top lies 0.14 eV below r²SCAN+rVV10's, and its conduction-band bottom 0.07 eV above r²SCAN+rVV10's, whose gap is 0.25 eV with the supercell's settings. Spin–orbit coupling is left out, and may narrow that gap by up to a few tenths of an eV. Unless it is said below, a deep level stays put while those edges move, so its depth changes by that edge's shift.", "The level (0/−1) isn't given: a further hole may well be held like the one before it, but this method can't show how deeply. It isn't known whether the defect can turn positive.", "At a charge of −1, with two unpaired electrons and 75% of the atoms' spin on one Ni, it has 3 S at 2.42 to 2.99 Å and 3 Te at 2.75 to 2.79 Å, where Sb had 3 S at 2.92 Å and 3 Te at 2.97 Å.", "At a charge of −3 it or the atoms near it can rearrange, but the best such structure that was found misses being stable by 0.03 eV where it comes nearest: it has 1 S at 2.14 Å, 2 Te at 2.51 to 2.54 Å and 1 Sb at 2.58 Å, where Sb had 3 S at 2.92 Å and 3 Te at 2.97 Å (of which 1 Te is now 4.31 Å away and 2 S are now 4.03 to 4.17 Å away), and lies 1.7 Å off the site.", "These energies put the crystal 2 meV per atom above its competing phases of other formulas, which is within the functional's error, so it is taken as level with them, which narrows the chemical potentials' range or fixes them.", "These further numbers aren't settled. By r²SCAN+rVV10's own states, at +1, 0, −1, −2 and −3, (0/−1) lies 0.18 eV inside the valence band.", "These numbers aren't settled, and are only for information. With the Fermi level at the valence-band top, the formation energy came out at 0.90 eV or less at a charge of 0. A bound isn't a run's energy, but that of the next charge with a weakly bound carrier added.", "With the Fermi level at the valence-band top, the formation energy is 1.37 eV at a charge of +1. By these runs that charge is never stable, and in a larger cell the defect may not keep it."]}, "run_times": {"this_property": ["Our DFT code, r²SCAN single point, 2 runs (5 atoms): 6 s (100 k-points) and 8 s (338 k-points) on 4 vCPUs (AMD EPYC).", "Our DFT code, r²SCAN single point with band energies, 4 runs (5 atoms): from 4 s (121 k-points, bands at 4 k-points) to 7 s (169 k-points, bands at 88 k-points) on 4 vCPUs (AMD EPYC), summing to 23 s.", "Our DFT code, HSE06 single point with band energies (5 atoms, 100 k-points, bands at 4 k-points): 38 s on 16 vCPUs (AMD EPYC).", "Our DFT code, r²SCAN DFPT permittivity and Born charges with their ground state (5 atoms, 64 k-points): 3.6 min on 4 vCPUs (AMD EPYC).", "Our DFT code, r²SCAN DFPT Γ-point phonons with their ground state (5 atoms, 64 k-points): 7.0 min on 4 vCPUs (AMD EPYC).", "pydefect, finite-size charge corrections, 27 runs: 2 to 5 s each on 4 vCPUs, summing to 81 s.", "Its runs, timed or not, include those on the perfect crystal, and any on an element, but not those behind its hull of competing phases."]}}